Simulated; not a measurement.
{"formula": "Cs2Ag2ZrTe4", "space_group": "C222", "property": "Pockels effect", "method": {"name": "r²SCAN perturbation theory for χ⁽²⁾, the Raman tensors and the Born charges, and r²SCAN+rVV10 finite displacements for the vibrations at Γ, in a clamped cell at 0 K and at low optical frequency", "program": "The DFT code, with our own scripts for combining those by Veithen, Gonze and Ghosez's formula", "known_error": "In our tests on ten bulk crystals with gaps over 1.5 eV in r²SCAN, a main entry was typically 16% from the measured one and 0.6 to 1.3 times it, but three or four times off against films of AlN and GaN, and other entries were rougher."}, "notes": ["r is in Voigt's notation, with x, y and z along a, b and c. Symmetry gives the entries that aren't listed, and all change sign in the inverted crystal.", "Each largest value is over all polarisations of the light and directions of the field. The field's sense, which isn't given, is the one that makes r positive, and its parts' signs follow that.", "A field E changes the refractive index n by −n³rE/2.", "The values leave out spin–orbit coupling.", "The remaining notes are on the crystal's structure and ground state.", "r²SCAN+rVV10 puts Cu's and Ag's filled d levels too high, so such a compound's gap is typically 0.6 to 1.1 eV too narrow, and can close."], "structure": {"cell": {"a": 6.547, "b": 15.207, "c": 6.543}, "sites": [["Cs", "4k", 0.25, 0.25, 0.2601], ["Ag", "2a", 0, 0, 0], ["Ag", "2c", 0.5, 0, 0.5], ["Zr", "2b", 0, 0.5, 0], ["Te", "8l", 0.2429, 0.3943, 0.7582]], "relaxed_in": "r²SCAN+rVV10", "starting_structure": "a measured one from the Crystallography Open Database"}, "values": {"largest_r_pm_per_V": 0.95, "largest_n3r_pm_per_V": 12.9, "largest_n3r_over_the_permittivity_along_the_field_pm_per_V": 1.57, "of_the_largest_r": {"light_polarised": "at θ = 47° from z and φ = 57° from x", "field": "at θ = 76° from z and φ = 31° from x", "electrons_part_pm_per_V": 1.14, "ions_part_pm_per_V": -0.19, "clamped_permittivity_along_the_field": 8.31, "vibrations_that_give_most": [{"frequency_cm-1": 83, "part_pm_per_V": -0.27, "kinetic_energy": "53% on Te, 35% on Ag and 11% on Zr"}, {"frequency_cm-1": 41, "part_pm_per_V": 0.21, "kinetic_energy": "54% on Cs, 23% on Te and 22% on Ag"}, {"frequency_cm-1": 104, "part_pm_per_V": -0.14, "kinetic_energy": "63% on Ag and 30% on Te"}]}, "of_the_largest_n3r": {"light_polarised": "at θ = 46° from z and φ = 35° from x", "field": "at θ = 75° from z and φ = 53° from x", "refractive_index": 2.404, "r_pm_per_V": 0.93, "electrons_part_pm_per_V": 1.1, "ions_part_pm_per_V": -0.17, "vibrations_that_give_most": [{"frequency_cm-1": 104, "part_pm_per_V": -0.34, "kinetic_energy": "63% on Ag and 30% on Te"}, {"frequency_cm-1": 66, "part_pm_per_V": 0.27, "kinetic_energy": "80% on Cs and 13% on Ag"}]}, "r_pm_per_V": {"r41": -0.94, "r52": -0.88, "r63": -0.48}, "electrons_parts_pm_per_V": {"r41": -1.09, "r52": -0.95, "r63": -1.07}, "ions_parts_pm_per_V": {"r41": 0.15, "r52": 0.07, "r63": 0.59}, "refractive_indices_for_light_polarised": {"along a": 2.446, "along b": 2.286, "along c": 2.421}}, "ground_state": {"method": "r²SCAN+rVV10", "program": "dft", "energy_above_hull_meV_per_atom": 0, "magnetic_order": "none"}, "notes_on_the_results": {"notes": ["The electrons' response keeps r²SCAN's own gap, which is about 1.6 eV on its k-mesh, though a mesh can miss the band edges. The cell is clamped, as above its acoustic resonances, so the part that a piezoelectric strain adds is left out.", "The ratio of n³r to the clamped permittivity along the field is largest for about the same light and field as n³r. That permittivity is 8.26."]}, "run_times": {"this_property": ["r²SCAN DFPT Raman tensors and χ⁽²⁾ with their ground state (9 atoms, 4×4×4 k-mesh, 6×6×6 k-mesh for the density and further k-points of its own for the field's response): 4.2 min on 16 vCPUs (Intel Xeon).", "r²SCAN+rVV10 finite-difference Γ-point phonons with their ground state (9 atoms, 48 k-points): 58 s on 16 vCPUs (AMD EPYC).", "r²SCAN DFPT permittivity and Born charges with their ground state (9 atoms, 48 k-points, further k-points of its own for the field's response): 34 s on 16 vCPUs (AMD EPYC).", "Together these used 91 vCPU-minutes."]}}